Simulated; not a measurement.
{"series": "Ions by the loss of H from SiHₙ(NMe2), in the gas", "what_changes": "the number of H ligands, n", "about": "These values are gathered from the members' own records, and the series may have further members that aren't given here. A pair of members is compared in the methods that have both. The methods disagree on it if two put it in opposite orders, each by more than any stated margin, and it's otherwise too close to tell if one is within that margin. Signs are counted likewise. A percentage is null where the mean size is within the margin. Agreement between methods doesn't show that they're right.", "quantities": [{"quantity": "the threshold at 0 K of dissociative attachment, with the electron on what is lost, in eV", "methods_and_checks": ["A threshold is the least energy that an electron has to bring for the parts at rest, with no barrier or resonance calculated, and a negative one means that the step gives out energy. Single points in PySCF, in a triple-zeta basis with diffuse functions (quadruple zeta for CCSD(T)), on ωB97X-D3(BJ) structures, with a shared spin–orbit shift and, unless the value is vertical, zero-point energy. A member may never have been made. Each ion has the lowest form that any start reached. Other isomers weren't searched for, and may lie lower. Thresholds of attachment aren't checked against measurements."], "members": [{"member": "e⁻ + SiH(NMe2) → Si(NMe2) + H⁻", "ωB97M-V": 2.5, "PBE0-D3(BJ)": 2.46, "r²SCAN-D4": 2.39, "B2GP-PLYP-D3(BJ)": 2.61, "CCSD(T)": 2.5}, {"member": "e⁻ + SiH2(NMe2) → SiH(NMe2) + H⁻", "ωB97M-V": 1.27, "PBE0-D3(BJ)": 1.64, "r²SCAN-D4": 1.67, "B2GP-PLYP-D3(BJ)": 1.62, "CCSD(T)": 1.38}, {"member": "e⁻ + SiH3(NMe2) → SiH2(NMe2) + H⁻", "ωB97M-V": 3.02, "PBE0-D3(BJ)": 2.97, "r²SCAN-D4": 2.88, "B2GP-PLYP-D3(BJ)": 3.17, "CCSD(T)": 3.06}], "agreement": {"margin": 0.05, "all methods": {"on_each_member's_sign": {"agree": 3, "disagree": 0}, "on_each_pair's_order": {"agree": 3, "disagree": 0}}, "PBE0-D3(BJ) against ωB97M-V": {"on_each_member's_sign": {"agree": 3, "disagree": 0}, "on_each_pair's_order": {"agree": 3, "disagree": 0}, "mean_difference": 0.0933, "mean_absolute_difference_as_percent_of_the_mean_size": 6.8, "mean_absolute_difference_in_changes_between_members_as_percent_of_their_mean_size": 24.0}, "r²SCAN-D4 against ωB97M-V": {"on_each_member's_sign": {"agree": 3, "disagree": 0}, "on_each_pair's_order": {"agree": 3, "disagree": 0}, "mean_difference": 0.05, "mean_absolute_difference_as_percent_of_the_mean_size": 9.6, "mean_absolute_difference_in_changes_between_members_as_percent_of_their_mean_size": 30.9}, "B2GP-PLYP-D3(BJ) against ωB97M-V": {"on_each_member's_sign": {"agree": 3, "disagree": 0}, "on_each_pair's_order": {"agree": 3, "disagree": 0}, "mean_difference": 0.203, "mean_absolute_difference_as_percent_of_the_mean_size": 9.0, "mean_absolute_difference_in_changes_between_members_as_percent_of_their_mean_size": 13.7}, "CCSD(T) against ωB97M-V": {"on_each_member's_sign": {"agree": 3, "disagree": 0}, "on_each_pair's_order": {"agree": 3, "disagree": 0}, "mean_difference": 0.05, "mean_absolute_difference_as_percent_of_the_mean_size": 2.2, "mean_absolute_difference_in_changes_between_members_as_percent_of_their_mean_size": 6.3}}}, {"quantity": "the threshold at 0 K of dissociative ionisation, in eV", "methods_and_checks": ["A threshold is the least energy that an electron has to bring for the parts at rest, with no barrier or resonance calculated, and a negative one means that the step gives out energy. Single points in PySCF, in a triple-zeta basis with diffuse functions (quadruple zeta for CCSD(T)), on ωB97X-D3(BJ) structures, with a shared spin–orbit shift and, unless the value is vertical, zero-point energy. A member may never have been made. Each ion has the lowest form that any start reached. Other isomers weren't searched for, and may lie lower. The check that follows covers only the members that are marked as within it. On 16 measured thresholds of dissociative ionisation (of halomethanes, three hydrides and three carbonyls), ωB97M-V is off by a mean of 0.25 eV (2.1%), which passes the limit of 3% that was set beforehand, as do its trends."], "members": [{"member": "e⁻ + SiH(NMe2) → Si(NMe2)⁺ + H + 2 e⁻", "ωB97M-V": 9.49, "PBE0-D3(BJ)": 9.58, "r²SCAN-D4": 9.65, "B2GP-PLYP-D3(BJ)": 9.47, "CCSD(T)": 9.62}, {"member": "e⁻ + SiH2(NMe2) → SiH(NMe2)⁺ + H + 2 e⁻", "ωB97M-V": 10.14, "PBE0-D3(BJ)": 10.14, "r²SCAN-D4": 10.16, "B2GP-PLYP-D3(BJ)": 10.06, "CCSD(T)": 10.18}, {"member": "e⁻ + SiH3(NMe2) → SiH2(NMe2)⁺ + H + 2 e⁻", "ωB97M-V": 9.98, "PBE0-D3(BJ)": 9.94, "r²SCAN-D4": 9.97, "B2GP-PLYP-D3(BJ)": 9.87, "CCSD(T)": 10.01}], "agreement": {"margin": 0.05, "all methods": {"on_each_member's_sign": {"agree": 3, "disagree": 0}, "on_each_pair's_order": {"agree": 3, "disagree": 0}}, "PBE0-D3(BJ) against ωB97M-V": {"on_each_member's_sign": {"agree": 3, "disagree": 0}, "on_each_pair's_order": {"agree": 3, "disagree": 0}, "mean_difference": 0.0167, "mean_absolute_difference_as_percent_of_the_mean_size": 0.4, "mean_absolute_difference_in_changes_between_members_as_percent_of_their_mean_size": 20.0}, "r²SCAN-D4 against ωB97M-V": {"on_each_member's_sign": {"agree": 3, "disagree": 0}, "on_each_pair's_order": {"agree": 3, "disagree": 0}, "mean_difference": 0.0567, "mean_absolute_difference_as_percent_of_the_mean_size": 0.6, "mean_absolute_difference_in_changes_between_members_as_percent_of_their_mean_size": 26.2}, "B2GP-PLYP-D3(BJ) against ωB97M-V": {"on_each_member's_sign": {"agree": 3, "disagree": 0}, "on_each_pair's_order": {"agree": 3, "disagree": 0}, "mean_difference": -0.07, "mean_absolute_difference_as_percent_of_the_mean_size": 0.7, "mean_absolute_difference_in_changes_between_members_as_percent_of_their_mean_size": 13.8}, "CCSD(T) against ωB97M-V": {"on_each_member's_sign": {"agree": 3, "disagree": 0}, "on_each_pair's_order": {"agree": 3, "disagree": 0}, "mean_difference": 0.0667, "mean_absolute_difference_as_percent_of_the_mean_size": 0.7, "mean_absolute_difference_in_changes_between_members_as_percent_of_their_mean_size": 15.4}}}, {"quantity": "the threshold at 0 K of dissociative attachment, with the electron on what remains, in eV", "methods_and_checks": ["A threshold is the least energy that an electron has to bring for the parts at rest, with no barrier or resonance calculated, and a negative one means that the step gives out energy. Single points in PySCF, in a triple-zeta basis with diffuse functions (quadruple zeta for CCSD(T)), on ωB97X-D3(BJ) structures, with a shared spin–orbit shift and, unless the value is vertical, zero-point energy. A member may never have been made. Each ion has the lowest form that any start reached. Other isomers weren't searched for, and may lie lower. Thresholds of attachment aren't checked against measurements."], "members": [{"member": "e⁻ + SiH(NMe2) → Si(NMe2)⁻ + H", "note": "The singlet of Si(NMe2)⁻ lies too close to its triplet to be sure of its spin.", "ωB97M-V": 3.21, "PBE0-D3(BJ)": 2.81, "r²SCAN-D4": 2.77, "B2GP-PLYP-D3(BJ)": 3.05, "CCSD(T)": 3.08}, {"member": "e⁻ + SiH2(NMe2) → SiH(NMe2)⁻ + H", "ωB97M-V": 2.05, "PBE0-D3(BJ)": 2.03, "r²SCAN-D4": 2.08, "B2GP-PLYP-D3(BJ)": 2.12, "CCSD(T)": 2.04}, {"member": "e⁻ + SiH3(NMe2) → SiH2(NMe2)⁻ + H", "ωB97M-V": 2.62, "PBE0-D3(BJ)": 2.56, "r²SCAN-D4": 2.6, "B2GP-PLYP-D3(BJ)": 2.7, "CCSD(T)": 2.66}], "agreement": {"margin": 0.05, "all methods": {"on_each_member's_sign": {"agree": 3, "disagree": 0}, "on_each_pair's_order": {"agree": 3, "disagree": 0}}, "PBE0-D3(BJ) against ωB97M-V": {"on_each_member's_sign": {"agree": 3, "disagree": 0}, "on_each_pair's_order": {"agree": 3, "disagree": 0}, "mean_difference": -0.16, "mean_absolute_difference_as_percent_of_the_mean_size": 6.1, "mean_absolute_difference_in_changes_between_members_as_percent_of_their_mean_size": 32.8}, "r²SCAN-D4 against ωB97M-V": {"on_each_member's_sign": {"agree": 3, "disagree": 0}, "on_each_pair's_order": {"agree": 3, "disagree": 0}, "mean_difference": -0.143, "mean_absolute_difference_as_percent_of_the_mean_size": 6.2, "mean_absolute_difference_in_changes_between_members_as_percent_of_their_mean_size": 40.5}, "B2GP-PLYP-D3(BJ) against ωB97M-V": {"on_each_member's_sign": {"agree": 3, "disagree": 0}, "on_each_pair's_order": {"agree": 3, "disagree": 0}, "mean_difference": -0.00333, "mean_absolute_difference_as_percent_of_the_mean_size": 3.9, "mean_absolute_difference_in_changes_between_members_as_percent_of_their_mean_size": 20.7}, "CCSD(T) against ωB97M-V": {"on_each_member's_sign": {"agree": 3, "disagree": 0}, "on_each_pair's_order": {"agree": 3, "disagree": 0}, "mean_difference": -0.0333, "mean_absolute_difference_as_percent_of_the_mean_size": 2.3, "mean_absolute_difference_in_changes_between_members_as_percent_of_their_mean_size": 14.7}}}]}